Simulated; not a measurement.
{"formula": "BiVO4", "space_group": "C2/c", "property": "refractive index and optical absorption", "method": {"name": "r²SCAN by independent particles, moved to HSE06's gap, without excitons, local fields, phonons or spin–orbit coupling", "program": "dft", "known_error": "In our tests on 54 crystals with direct gaps over 1.2 eV, it missed the refractive index measured below the gap by 3% on average, while Abbe numbers were about a quarter too high, and absorption near the edge was often only half the measured."}, "notes": ["If p, d or f levels of Bi form a band edge, spin–orbit coupling mixes them, which can shrink the spread between polarisations.", "The onsets share the error of HSE06's gap. In our tests on 35 oxides of early transition metals to which it gave over 4 eV, HSE06's gap was always wider than the measured one, mostly an edge of absorption, by 1.0 eV on average.", "Coordinates of k are in the reciprocal axes of the conventional cell.", "The remaining notes are on the crystal's structure and ground state.", "A crystal with this formula and space group has been made, but this one began from another, predicted structure, and needn't have the same arrangement of atoms.", "With spin–orbit coupling a gap in r²SCAN is usually too narrow, so it needn't be nearer the real one than the gap without."], "caution": "Some of these results are doubtful; see the notes after them.", "values": {"refractive_index_at_long_wavelengths": 2.15, "electronic_permittivity": 4.61, "refractive_index_at_589_nm": 2.22, "refractive_index_at_589_nm_by_polarisation": {"at 20° from a": 2.09, "along b": 2.26, "at 38° from c": 2.29}, "birefringence_at_long_wavelengths": 0.181, "birefringence_at_589_nm": 0.195, "abbe_number": 23, "onset_of_direct_absorption_at_1_per_μm_eV": 4.52, "onset_above_band_gap_eV": 0.01, "onset_of_direct_absorption_at_10_per_μm_eV": 4.65, "direct_absorption_at_589_nm_per_μm": 0, "efficiency_of_an_ideal_solar_cell_0.5_μm_thick_by_direct_absorption_percent": 0.0}, "measured": ["Measured: refractive index 2.5 (at 671 nm, middle principal value).", "Measured: refractive index 2.51 (at 671 nm, greatest principal value)."], "structure": {"cell": {"a": 5.708, "b": 11.571, "c": 5.821, "beta": 108.6}, "sites": [["Bi", "4e", 0, 0.1027, 0.25], ["V", "4e", 0, 0.3871, 0.25], ["O", "8f", 0.0102, 0.3018, 0.4808], ["O", "8f", 0.2235, 0.0297, 0.6402]], "relaxed_in": "r²SCAN", "starting_structure": "a calculated one from the Materials Project"}, "ground_state": {"method": "r²SCAN", "program": "dft", "energy_above_hull_meV_per_atom": 76, "magnetic_order": "none"}, "notes_on_the_results": {"notes": ["Every transition is moved up by 0.94 eV, which makes the least direct gap 4.52 eV, as in HSE06. That is also its band gap.", "The transition across r²SCAN's least direct gap, at a point near k = (0.52, 0, 0.1), is allowed: its Kane energy 2|p|²/m is 1.16 eV, as a mean over polarisations.", "Some polarisation reaches 1 per μm at 4.52 eV, and at 4.78 eV all of them do, a spread of 0.26 eV. The first polarisation lies nearly perpendicular to the bc plane and the last along c, 84° apart.", "Up to 12 eV, the mean ε₂, smoothed by 0.1 eV, has peaks of 6.1 at 5.7 eV and 8.6 at 7.9 eV.", "Spin–orbit coupling, which is left out, narrows the least direct gap by 0.46 eV, and may move the onsets by as much.", "The remaining notes are on the crystal's structure and ground state.", "The crystal lies 76 meV per atom above another structure of this formula, one from the Materials Project in space group I4_1/a.", "Without spin–orbit coupling, a wide gap in r²SCAN of an oxide of Bi is typically within about 10% of the measured edge of absorption."]}, "run_times": {"this_property": ["HSE06 single point with band energies (12 atoms, 36 k-points, bands at 6 k-points): 15 s on 16 vCPUs (AMD EPYC).", "r²SCAN single point with independent-particle optics (12 atoms, 5×5×5 k-mesh, 101 bands, k·p interpolation between the k-points): 52 s on 4 vCPUs (AMD EPYC).", "r²SCAN single point with independent-particle optics (12 atoms, 5×5×5 k-mesh, 1 k-point for the optics, 32 empty bands): 18 s on 4 vCPUs (AMD EPYC).", "Together these used 8.7 vCPU-minutes."]}}